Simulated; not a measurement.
{"formula": "La2ZnO4", "space_group": "C2/m", "property": "core-level binding energy in X-ray photoemission", "of": {"line": "La 3d5/2"}, "method": {"name": "HSE06 without the valence electrons' spin–orbit coupling, with a core electron taken out of one atom in a supercell of 42 atoms, and the valence electrons relaxed (ΔSCF)", "program": "dft", "known_error": "In our tests without moments, this calculation in HSE06 put 15 measured lines of elements past Ti too low by 0.4 to 2.8 eV, so only differences between one element's crystals should be set against measurements."}, "notes": ["The hole leaves the supercell charged. The DFT code adds 0.59 eV for its periodic images, with the electrons' permittivity of 3.8 to 4.0 that it gives in r²SCAN.", "Counted from the valence band's top, an energy tells as much of that top as of the atom's charge, and a spectrum that is counted from the Fermi level would lie higher.", "A real line of La is often split, since a hole can change the filling of the f shell or couple to it, and this gives only one energy for it.", "The sites of La are numbered as the structure lists them, and a value without a site is the mean over its atoms.", "The energies are the calculation's own, with no measured line to set their scale. In the supercell, the DFT code's search for a lower state of the electrons was off. Satellites, vibrations and surfaces are left out.", "The remaining notes are on the crystal's structure and ground state.", "The gap in r²SCAN is typically 20 to 30% too narrow, by our tests."], "caution": "The crystal's structure or ground state is in some doubt; see the notes after the results.", "structure": {"cell": {"a": 13.957, "b": 3.816, "c": 10.078, "beta": 118.47}, "sites": [["La", "4i", 0.1161, 0, 0.4512], ["La", "4i", 0.3482, 0, 0.1868], ["Zn", "4i", 0.341, 0, 0.7846], ["O", "4i", 0.0756, 0, 0.6561], ["O", "4i", 0.2588, 0, 0.3637], ["O", "4i", 0.2907, 0, 0.9221], ["O", "4i", 0.4447, 0, 0.7211]], "relaxed_in": "r²SCAN", "starting_structure": "a guess, made by putting other elements into another crystal's structure, and relaxing or resizing it with learned potentials"}, "values": {"binding_energy_from_the_valence_band_top_eV": 826.75, "binding_energy_from_the_valence_band_top_by_site_eV": {"La1": 826.65, "La2": 826.85}, "counted_from": "the valence band's top"}, "ground_state": {"method": "r²SCAN", "program": "dft", "energy_above_hull_meV_per_atom": 47, "magnetic_order": "none"}, "notes_on_the_results": {"notes": ["The same calculation in plain r²SCAN gives a mean of 829.12 eV. Part of that difference is the core's own, and alike in all of the element's crystals.", "The remaining notes are on the crystal's structure and ground state.", "Another structure of this formula, one from the Materials Project in space group Pnma, lies 10 meV per atom below the crystal."]}, "run_times": {"this_property": ["HSE06 single point (14 atoms, 30 k-points): 22 s on 16 vCPUs (Intel Xeon).", "r²SCAN DFPT permittivity and Born charges with their ground state (14 atoms, 48 k-points, further k-points of its own for the field's response): 17 s on 16 vCPUs (Intel Xeon).", "pydefect, image-charge correction: 1 s on 4 vCPUs (Intel Xeon).", "HSE06 ΔSCF core-level binding energy from a ground state and a spin-polarised core-hole run, 2 runs (42 atoms, 9 k-points): 20 to 29 min each on 16 vCPUs (Intel Xeon).", "r²SCAN single point (14 atoms, 27 k-points): 16 s on 4 vCPUs (Intel Xeon).", "r²SCAN ΔSCF core-level binding energy from a ground state and a spin-polarised core-hole run, 2 runs (42 atoms, 9 k-points): 84 s to 1.8 min each on 16 vCPUs (Intel Xeon).", "Together these used 14 vCPU-hours."]}}